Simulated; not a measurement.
{"formula": "LiGa(CO3)2", "space_group": "R-3", "property": "electric field gradients and quadrupole couplings", "method": {"name": "r²SCAN", "program": "dft", "known_error": "In our tests on 74 crystals, 83 quadrupole couplings of various elements lay typically 10% from the measured ones, and within 25% four times in five, though small ones can be far off."}, "notes": ["The gradients are for atoms at rest. Vzz is the tensor's principal value of largest size. A coupling is the size of eQVzz/h, for the isotope's tabulated quadrupole moment Q (Stone, IAEA, INDC(NDS)-0833, 2021).", "The remaining notes are on the crystal's structure and ground state.", "The gap in r²SCAN is typically 20 to 30% too narrow, by our tests."], "caution": "Some of these results are doubtful; see the notes after them.", "structure": {"cell": {"a": 4.577, "c": 14.829}, "sites": [["Li", "3a", 0, 0, 0], ["Ga", "3b", 0, 0, 0.5], ["C", "6c", 0, 0, 0.2435], ["O", "18f", 0.0166, 0.2884, 0.2445]], "relaxed_in": "r²SCAN", "starting_structure": "a calculated one, made by putting other elements into a structure from the Materials Project or the Crystallography Open Database and relaxing it with the learned potential PET-OMat"}, "values": {"sites": {"Li": {"Vzz_1e21_V_per_m2": -0.079, "asymmetry": 0.0, "isotope": "7Li", "quadrupole_coupling_size_MHz": 0.076, "highest_NQR_line_MHz": 0.038}, "Ga": {"Vzz_1e21_V_per_m2": -0.4, "asymmetry": 0.0, "Vzz_axis": "along c", "isotope": "69Ga", "quadrupole_coupling_size_MHz": 1.67, "highest_NQR_line_MHz": 0.837}, "C": {"Vzz_1e21_V_per_m2": 3.01, "asymmetry": 0.0}, "O": {"Vzz_1e21_V_per_m2": 12.7, "asymmetry": 0.92, "isotope": "17O", "quadrupole_coupling_size_MHz": 7.87, "highest_NQR_line_MHz": 2.11}}}, "ground_state": {"method": "r²SCAN", "program": "dft", "energy_above_hull_meV_per_atom": 0, "magnetic_order": "none"}, "notes_on_the_results": {"notes": ["By Löwdin's projections, Ga's p orbital along the axis of Vzz holds 0.42 electrons, and the two across it 0.41 each on average. These counts move charge from anions to cations, so they compare only between sites with like neighbours, and to about 0.03 electron. In our tests an imbalance of under 0.2 electron followed the gradient poorly.", "Where the asymmetry is near 1, Vzz's sign and axis say little."]}, "run_times": {"this_property": ["r²SCAN single point with electric field gradients (10 atoms, 448 k-points): 13 s on 4 vCPUs (Intel Xeon).", "r²SCAN single point (10 atoms, 448 k-points): 17 s on 4 vCPUs (Intel Xeon).", "Together these used 2.0 vCPU-minutes."]}}